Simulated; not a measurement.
{"formula": "Pd3Zn5", "space_group": "Cmmm", "property": "orbital make-up of the electronic states", "method": {"name": "r²SCAN, with Löwdin's projections of the states", "program": "our DFT code", "known_error": "In our tests on 61 crystals, our DFT code and VASP agreed within 0.05 eV on a centre and 1 point on a share nine times in ten, but another choice of orbitals often changes a share by 10 to 60% of itself, and typically moves a centre by 0.1 eV, or by 0.3 for an early metal's d and 0.7 for a metal's p."}, "notes": ["Our DFT code projects the states on free atoms' orbitals, made orthogonal by Löwdin's method, and our own script averages over energy, so counts and shares are approximate.", "A shell's centre is the mean energy of the middle 80% of its filled states, over all its element's atoms, and its marks are the means around their 10% and 90% points. Its count includes its share of the bonds, so a formally empty shell has one too.", "In our tests against measurement (in arXiv:1505.05245 and arXiv:2007.11150), r²SCAN put the d states of Zn and Cd 1.6 to 3.2 eV too high.", "Energies are from the Fermi level, and states are counted down to −12 eV, or −17 for Zn 3d. A shell may have gaps between its marks, so its centre is a mean and needn't be a level. Weight in a distant band can pull a mark far out, and the centre too.", "Densities of states are of both spins, and are converged to about 5%, except beside narrow peaks and in dips. Those at the Fermi level are averaged over about 0.1 eV, so beside a steep edge they take in its tail."], "caution": "Some of these results are doubtful; see the notes after them.", "values": {"filled_shells": {"Pd 4d": {"electrons_per_atom": 9.6, "centre_eV": -3.49, "lower_mark_eV": -5.6, "upper_mark_eV": -2.2}, "Zn 3d": {"electrons_per_atom": 10.0, "centre_eV": -7.73, "lower_mark_eV": -8.3, "upper_mark_eV": -7.1}}, "states_at_the_fermi_level_per_eV_per_atom": 0.33, "mean_states_per_eV_per_atom_in_ranges_from_the_fermi_level": {"−1.5 to 0 eV": 0.25, "−0.3 to 0 eV": 0.27, "0 to 0.3 eV": 0.33, "0 to 1.5 eV": 0.28}, "shares_at_the_fermi_level_percent": {"Pd 4d": 27, "Zn 3d": 1, "the rest": 72}, "states_at_the_fermi_level_per_eV_per_atom_of_its_element": {"Pd 4d": 0.24, "Zn 3d": 0.007}}, "structure": {"cell": {"a": 7.423, "b": 7.535, "c": 4.006}, "sites": [["Pd", "2a", 0, 0, 0], ["Pd", "4h", 0.2833, 0, 0.5], ["Zn", "2b", 0.5, 0, 0], ["Zn", "4e", 0.25, 0.25, 0], ["Zn", "4j", 0, 0.2211, 0.5]], "relaxed_in": "r²SCAN", "starting_structure": "a calculated one from the Alexandria database"}, "ground_state": {"method": "r²SCAN", "program": "our DFT code", "energy_above_hull_meV_per_atom": 18, "magnetic_order": "none"}, "notes_on_the_results": {"notes": ["Within 1.5 eV of the Fermi level the density of states, per eV and atom and averaged over about 0.1 eV, is highest (0.34) at +0.10 eV. Within 1.5 eV of the Fermi level it is lowest (0.22) at −0.40 eV.", "The rest of the states lies in shells that aren't named, such as most elements' outer s, or in no orbital, as between the atoms. At the Fermi level it is so large that the named shells are a poor description. Most metals' empty p shells aren't projected on, so their neighbours' counts and shares take in part of that weight.", "The remaining notes are on the crystal's structure and ground state.", "Learned potentials relaxed some other structures of this formula and put them higher, and DFT didn't calculate them, so one may still be lower."]}, "run_times": {"this_property": ["Our DFT code, r²SCAN single point with density of states (8 atoms, 441 k-points, 2,704-point k-mesh for the density of states): 21 s on 16 vCPUs (AMD EPYC)."]}}